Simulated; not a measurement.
{"formula": "MnTe2O5", "space_group": "Pbcn", "property": "refractive index and optical absorption", "method": {"name": "r²SCAN+U by independent particles, moved to HSE06's gap, without excitons, local fields, phonons or spin–orbit coupling", "program": "dft", "known_error": "We have no test on magnets, and in our tests on 54 other crystals with direct gaps over 1.2 eV, it missed the refractive index measured below the gap by 3% on average."}, "notes": ["In a magnet one shift for all transitions is crude, and those within an ion's own shell, which colour many such crystals, are missing. If p, d or f levels of Te form a band edge, spin–orbit coupling mixes them, which can brighten a weak or forbidden transition, though not one that parity forbids, and can shrink the spread between polarisations.", "The onsets share the error of HSE06's gap. In our tests on eight chalcogenides of divalent manganese, HSE06 missed the measured gap by 0.3 eV on average, and was about 1 eV too narrow in the one oxide.", "Coordinates of k are in the reciprocal axes of the conventional cell.", "The remaining notes are on the crystal's structure and ground state.", "A real form can lie above another if it is made at high pressure or temperature. DFT can also misrank two forms, as r²SCAN puts rutile above anatase, and hcp Co above bcc.", "In our tests on oxides of divalent Mn or Ni, the gap in r²SCAN with a U was mostly too narrow, by up to 1.8 eV.", "r²SCAN+U can choose the wrong magnetic order, or give one to a crystal that really has none."], "structure": {"cell": {"a": 7.362, "b": 10.95, "c": 6.164}, "sites": [["Mn", "4c", 0, 0.0572, 0.25], ["Te", "8d", 0.1316, 0.3445, 0.0163], ["O", "4c", 0, 0.4347, 0.25], ["O", "8d", 0.1554, 0.0656, 0.5488], ["O", "8d", 0.1935, 0.2101, 0.1876]], "relaxed_in": "r²SCAN+U (U = 1.7 eV on Mn)", "starting_structure": "a measured one from the Crystallography Open Database"}, "values": {"refractive_index_at_long_wavelengths": 2.07, "electronic_permittivity": 4.29, "refractive_index_at_589_nm": 2.15, "refractive_index_at_589_nm_by_polarisation": {"along a": 2.14, "along b": 2.16, "along c": 2.16}, "birefringence_at_long_wavelengths": 0.026, "birefringence_at_589_nm": 0.022, "abbe_number": 18, "onset_of_direct_absorption_at_1_per_μm_eV": 3.21, "onset_above_band_gap_eV": 0.2, "onset_of_direct_absorption_at_10_per_μm_eV": 4.39, "direct_absorption_at_589_nm_per_μm": 0, "efficiency_of_an_ideal_solar_cell_0.5_μm_thick_by_direct_absorption_percent": 2.5}, "ground_state": {"method": "r²SCAN+U", "program": "dft", "energy_above_hull_meV_per_atom": 13, "magnetic_order": "antiferromagnetic"}, "notes_on_the_results": {"notes": ["Every transition is moved up by 0.83 eV, which makes the least direct gap 3.17 eV, as in HSE06. The band gap in HSE06 is 3.01 eV, and without phonons nothing is absorbed between the two.", "The transition across r²SCAN+U's least direct gap, at a point near k = (0.25, 0, 0.07), is weak: its Kane energy 2|p|²/m is 0.05 eV, as a mean over polarisations (0.12 along a, 0.00 along b and 0.02 along c). The first transition at that point whose mean Kane energy is 1 eV or more lies 1.36 eV higher.", "Some polarisation reaches 1 per μm at 3.18 eV, and at 3.44 eV all of them do, a spread of 0.26 eV. By axis, it is first reached at 3.18 eV along a, 3.44 eV along b and 3.24 eV along c.", "Up to 10 eV, the mean ε₂, smoothed, has a peak of 5.7 at 5.8 eV.", "Sunlight (AM1.5G) offers 1.8 mA/cm² above the band gap of 3.01 eV, of which a film 500 nm thick on a mirror, with no reflection at its front, absorbs 1.0 by direct transitions. With only the radiative loss of a perfect absorber with that gap, a film's efficiency would be 2.5%.", "The remaining notes are on the crystal's structure and ground state.", "Another structure of this formula, a measured one (COD 9009835) in space group P4_2/nbc, lies 10 meV per atom below the crystal."]}, "run_times": {"this_property": ["HSE06 single point with band energies (32 atoms, 18 k-points, bands at 2 k-points, spin-polarised): 62 s on 32 vCPUs (AMD EPYC).", "r²SCAN+U single point with independent-particle optics, 2 runs (32 atoms, 90 k-points, spin-polarised): 93 s (1 k-point for the optics, 67 empty bands) and 61 min (123 empty bands) on 16 vCPUs (AMD EPYC).", "Together these used 17 vCPU-hours."]}}